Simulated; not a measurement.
{"formula": "ScHf7", "space_group": "Immm", "property": "optical response and colour of a metal", "method": {"name": "r²SCAN", "program": "dft", "known_error": "In our tests on 21 metals, its reflectance near 633 nm missed the measured one by 4 percentage points in the median, but by 19 to 28 in copper, TiN and AuAl₂, and in an earlier test by 38 in VN."}, "notes": ["The spectrum is that of independent particles, without local fields or spin–orbit coupling. The free electrons' damping isn't calculated, but taken as 0.1 eV. The transitions between bands are smeared by 0.1 eV, and their lifetimes, which would smooth peaks and dips, are left out.", "A reflectance is a flat surface's at normal incidence, and the colour is that of its mirror reflection in daylight. They and ε are means over polarisations. The film is free-standing and has that mean ε, and the sunlight is AM1.5G. The sphere is far smaller than the wavelength, and a value for a range is a mean over photon energy.", "The lowest plasmon is taken as the first energy at which ε₁ rises through zero with an ε₂ under 2, or under 5 if that zero is sharp. The strongest peak of energy loss can lie far higher. Over 8 eV ε₁ often grazes zero, so the plasmon can be many eV wide, and another zero could have counted. Its energy hasn't been tested against measurement."], "values": {"unscreened_plasma_energy_of_free_electrons_eV": 2.29, "least_unscreened_plasma_energy_over_polarisations_eV": 2.2, "polarisation_of_plasmon_and_onset": "none, as they are those of the mean ε", "lowest_plasmon_eV": 16.06, "interband_onset_eV": null, "reflectance_percent": {"450 nm": 54, "550 nm": 56, "633 nm": 58, "650 nm": 58}, "permittivity_at_633_nm": {"ε1": -1.1, "ε2": 23}, "interband_ε2": {"0.5 eV": 56, "0.75 eV": 49, "1 eV": 49, "1.25 eV": 45, "1.5 eV": 32, "2 eV": 23, "3 eV": 16, "5 eV": 8.3}, "plasmonic_quality_−ε1/ε2_at_633_nm": 0.05, "colour_CIELAB": {"L*": 80, "a*": 1, "b*": 2, "C*": 2}, "sunlight_absorbed_by_an_opaque_piece_percent": 41, "daylight_through_a_10_nm_film_percent": 21, "width_of_hyperbolic_range_eV": 0.0, "absorption_of_a_small_sphere_in_water_um2_per_um3": {"400 to 700 nm": 14, "700 to 1350 nm": 3.8}, "mean_interband_ε2_from_800_to_2500_nm": 46}, "structure": {"cell": {"a": 3.123, "b": 9.794, "c": 11.865}, "sites": [["Sc", "2a", 0, 0, 0], ["Hf", "2d", 0.5, 0, 0.5], ["Hf", "4j", 0.5, 0, 0.2473], ["Hf", "8l", 0, 0.2301, 0.369]], "relaxed_in": "r²SCAN", "starting_structure": "a calculated one from the Alexandria database"}, "ground_state": {"method": "r²SCAN", "program": "dft", "energy_above_hull_meV_per_atom": 25, "magnetic_order": "none"}, "notes_on_the_results": {"notes": ["The free electrons' plasma energy is 2.29 eV (2.4 along a, 2.2 along b and 2.3 along c). The mean ε₁ first rises through zero at 0.24 eV, but with an ε₂ of 83 that is too damped to count as a plasmon. The lowest zero that is sharp, or has little loss, is the plasmon at 16.06 eV.", "The mean ε₂ of the transitions between bands is already over 1 at 0.3 eV, the lowest energy that is looked at, so no onset is given. A clear window, in which it stays under 1 just above the plasmon, is looked for only where the plasmon lies under 5 eV.", "At 633 nm, by axis, ε is 7.3 + 22i along a, −0.69 + 23i along b and −9.8 + 24i along c. Depending on the polarisation, it reflects 51% along a, 56% along b and 65% along c, a contrast of 14 points.", "The absorption of a small sphere of it in water has no strong, clear peak between 0.5 and 5 eV, but rises to 64 μm² per μm³ by 5 eV. The sphere's plasmon needs ε₁ near −3.5 and a small ε₂.", "From 1.20 eV to 2.70 eV, ε₁ is negative for one polarisation and positive for another. But to count as hyperbolic it has to be larger in size than ε₂ in both, and no such range is 0.05 eV wide. Within that stretch it comes nearest at 2.04 eV, where ε is 7.8 + 23i along a, −0.76 + 24i along b and −9.1 + 21i along c."]}, "run_times": {"this_property": ["r²SCAN single point with independent-particle optics (8 atoms, 375 k-points, 190 bands, k·p interpolation between the k-points): 6.1 min on 4 vCPUs (Intel Xeon)."]}}